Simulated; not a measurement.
{"formula": "Hf3Ga", "space_group": "Cmcm", "property": "plasma frequency and Fermi velocity", "method": {"name": "r²SCAN", "program": "The DFT code and BoltzTraP2 26.3.1", "known_error": "In our tests on 28 metals, its plasma frequencies missed the measured ones by 13% in the median and were mostly too high, most of all in the magnets Fe and FeSn, at 1.7 and 2.6 times the measured."}, "notes": ["BoltzTraP2 interpolated the bands from 599 irreducible k-points. The sums over the Fermi surface are at 300 K, without spin–orbit coupling. The plasma frequency is Drude's, unscreened. All electrons are taken to have one mean free path λ, which isn't calculated. Correlations that make electrons heavier are left out."], "values": {"plasma_frequency_eV": 3.9, "rms_fermi_velocity_1e5_m_per_s": 3.51, "resistivity_times_mean_free_path_1e-16_ohm_m2": 12.1, "lowest_plasma_frequency_eV": 2.44, "highest_plasma_frequency_eV": 5.42, "resistivity_times_mean_free_path_along_best_axis_1e-16_ohm_m2": 6.82, "resistivity_times_mean_free_path_along_worst_axis_1e-16_ohm_m2": 22.6}, "structure": {"cell": {"a": 3.302, "b": 10.947, "c": 9.072}, "sites": [["Hf", "4c", 0, 0.0509, 0.25], ["Hf", "8f", 0, 0.3662, 0.0315], ["Ga", "4c", 0, 0.765, 0.25]], "relaxed_in": "r²SCAN", "starting_structure": "a calculated one from the Alexandria database"}, "ground_state": {"method": "r²SCAN", "program": "dft", "energy_above_hull_meV_per_atom": 55, "magnetic_order": "none"}, "notes_on_the_results": {"notes": ["The plasma frequency is 5.42 eV along a, 3.21 along c and 2.44 along b, with a root mean square of 3.90. On their own k-mesh, these sums have 0.97 states per eV and atom at the Fermi level.", "The resistivity times λ is 6.82 × 10⁻¹⁶ Ω m² along a, 17.5 along c and 22.6 along b, with a harmonic mean of 12.1."]}, "run_times": {"this_property": ["r²SCAN single point with band energies (8 atoms, 288 k-points, bands at 96 k-points): 39 s on 4 vCPUs (Intel Xeon).", "r²SCAN single point with band energies, 4 runs (8 atoms, 288 k-points): from 11 s (bands at 238 k-points) to 21 s (bands at 599 k-points) on 16 vCPUs (AMD EPYC), summing to 68 s.", "BoltzTraP2, band interpolation and Boltzmann transport, 3 runs (8 atoms, 8 bands): from 4 s (96 irreducible k-points) to 4 s (599 irreducible k-points) on 4 vCPUs (Intel Xeon), summing to 12 s.", "Together these used 22 vCPU-minutes."]}}